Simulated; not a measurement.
{"formula": "Cs2TcBrCl5", "space_group": "I4mm", "property": "band gap", "method": {"name": "HSE06, without phonons or spin–orbit coupling", "program": "dft", "known_error": "In our one test on a magnet of a 4d or 5d metal HSE06's gap was about 2 eV wider than the measured one, and in 44 magnetic insulators of 3d metals it missed by 0.7 eV on average."}, "notes": ["Whether the gap is direct is judged in the zone of the magnetic cell, which is twice as large as the crystal's primitive cell and folds its bands.", "Excitations within a partly filled d shell can absorb light far below this gap.", "The remaining notes are on the crystal's structure and ground state.", "r²SCAN+rVV10 can choose the wrong magnetic order, or give one to a crystal that really has none."], "values": {"band_gap_eV": 3.22, "gap_type": "direct", "least_direct_gap_eV": 3.22}, "structure": {"cell": {"a": 7.302, "c": 10.1}, "sites": [["Cs", "4b", 0, 0.5, 0], ["Tc", "2a", 0, 0, 0.2505], ["Br", "2a", 0, 0, 0.0011], ["Cl", "2a", 0, 0, 0.4852], ["Cl", "8c", 0.2294, 0.2294, 0.2498]], "relaxed_in": "r²SCAN+rVV10", "starting_structure": "a calculated one from the Alexandria database"}, "ground_state": {"method": "r²SCAN+rVV10", "program": "dft", "energy_above_hull_meV_per_atom": 2, "band_gap_eV": 2.12, "magnetic_order": "antiferromagnetic"}, "run_times": {"this_property": ["HSE06 single point with band energies (18 atoms, 18 k-points, bands at 5 k-points, spin-polarised): 54 s on 16 vCPUs (AMD EPYC)."]}}